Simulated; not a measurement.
{"formula": "InV3O9", "space_group": "C2/c", "property": "Bader charges", "method": {"name": "r²SCAN, with Bader's analysis of the density", "program": "our DFT code", "known_error": "In our tests on over 100 crystals, our DFT code's and VASP's mean charges of an element differed by 0.01 e in the median, and by about 0.3 e at most, in perchlorates, where our DFT code's match a calculation with all the electrons."}, "notes": ["Sites are numbered by element in the order of the structure's list, and are given only where an element's atoms differ by 0.05 e or more.", "A Bader charge is not an oxidation state: in a salt it's usually smaller, and in an alloy it also counts how the atoms share the space.", "Our own script averages the atoms' charges, and gives any maximum of the density on a bond between two like atoms of a non-metal or metalloid to those atoms.", "The remaining notes are on the crystal's structure and ground state.", "In our tests on thirteen oxides of pentavalent V, the gap in r²SCAN was from 13% narrower than the measured one to 30% wider, and more often wider."], "values": {"mean_charges_e": {"In": 2.12, "V": 2.31, "O": -1.01}, "charges_of_unlike_sites_e": {"O1": -1.05, "O2": -1.04, "O3": -0.99, "O4": -0.99, "O5": -0.98}, "mean_basin_volumes_Å3": {"In": 11.5, "V": 7.8, "O": 18.4}}, "structure": {"cell": {"a": 14.443, "b": 7.193, "c": 10.341, "beta": 125.92}, "sites": [["In", "4c", 0.25, 0.25, 0], ["V", "4e", 0, 0.4651, 0.25], ["V", "8f", 0.1159, 0.1016, 0.1773], ["O", "4a", 0, 0, 0], ["O", "8f", 0.0692, 0.3217, 0.193], ["O", "8f", 0.0967, 0.4039, 0.9025], ["O", "8f", 0.1534, 0.0296, 0.8324], ["O", "8f", 0.2252, 0.1266, 0.1666]], "relaxed_in": "r²SCAN", "starting_structure": "a calculated one from the Alexandria database"}, "ground_state": {"method": "r²SCAN", "program": "our DFT code", "energy_above_hull_meV_per_atom": 0, "magnetic_order": "none"}, "notes_on_the_results": {"notes": ["The basins leave out 8% of the cell, where the density is under 0.001 electrons per bohr³."]}, "run_times": {"this_property": ["Our DFT code, r²SCAN single point with Bader charges (26 atoms, 96 k-points): 17 s on 16 vCPUs (AMD EPYC)."]}}